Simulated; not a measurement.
{"formula": "NaCuPuS3", "space_group": "Cmcm", "property": "refractive index and optical absorption", "method": {"name": "r²SCAN by independent particles, moved to HSE06's gap, without excitons, local fields, phonons or spin–orbit coupling", "program": "dft", "known_error": "We have no test on magnets, and in our tests on 54 other crystals with direct gaps over 1.2 eV, it missed the refractive index measured below the gap by 3% on average."}, "notes": ["Spin–orbit coupling, which is left out, splits a partly filled f shell, and may change the gap and this spectrum markedly.", "The onsets share the error of HSE06's gap. We have no test on such magnets, and in our tests on four magnetic dioxides of actinides HSE06 missed the measured gap by 0.3 eV on average.", "The remaining notes are on the crystal's structure and ground state.", "A partly filled 5f shell has several states in r²SCAN, and a calculation can end in one that is up to 0.1 eV per atom above the lowest, with another gap and another ranking of the magnetic orders.", "r²SCAN puts the filled 5f levels of plutonium too high and the empty ones too low, so the real gap may be much wider than r²SCAN's.", "r²SCAN can choose the wrong magnetic order, or give one to a crystal that really has none."], "caution": "Some of these results are doubtful; see the notes after them.", "structure": {"cell": {"a": 3.936, "b": 12.702, "c": 10.323}, "sites": [["Na", "4c", 0, 0.2509, 0.25], ["Cu", "4c", 0, 0.5289, 0.25], ["Pu", "4a", 0, 0, 0], ["S", "4c", 0, 0.9253, 0.25], ["S", "8f", 0, 0.3676, 0.5704]], "relaxed_in": "r²SCAN", "starting_structure": "a calculated one from the Alexandria database"}, "values": {"refractive_index_at_long_wavelengths": 2.79, "electronic_permittivity": 7.8, "refractive_index_at_589_nm": 3.11, "refractive_index_at_589_nm_by_polarisation": {"along a": 3.47, "along b": 2.58, "along c": 3.37}, "birefringence_at_long_wavelengths": 0.675, "birefringence_at_589_nm": 0.894, "abbe_number": null, "onset_of_direct_absorption_at_1_per_μm_eV": 1.55, "onset_above_band_gap_eV": 0.36, "onset_of_direct_absorption_at_10_per_μm_eV": 1.68, "direct_absorption_at_589_nm_per_μm": 34, "efficiency_of_an_ideal_solar_cell_0.5_μm_thick_by_direct_absorption_percent": 22.5}, "ground_state": {"method": "r²SCAN", "program": "dft", "energy_above_hull_meV_per_atom": 0, "magnetic_order": "ferromagnetic", "kind_of_order_is_decided_in_this_method": false}, "notes_on_the_results": {"notes": ["Every transition is moved up by 0.97 eV, which makes the least direct gap 1.43 eV, as in HSE06. The band gap in HSE06 is 1.18 eV, and without phonons nothing is absorbed between the two.", "The transition across r²SCAN's least direct gap, at Γ, is forbidden or nearly so: its Kane energy 2|p|²/m is under 0.01 eV. The first transition at that point whose mean Kane energy is 1 eV or more lies 2.56 eV higher.", "Some polarisation reaches 1 per μm at 1.53 eV, and at 1.66 eV all of them do, a spread of 0.13 eV. By axis, it is first reached at 1.53 eV along a, 1.66 eV along b and 1.57 eV along c.", "Up to 8 eV, the mean ε₂, smoothed by 0.1 eV, has peaks of 7.9 at 2.1 eV, 3.7 at 3.7 eV and 5.6 at 6.3 eV.", "Light of 589 nm lies above the direct gap, so the index there is the real part of a complex one, which we haven't tested and which can change fast with the wavelength. The mean index doesn't rise from 656 nm to 486, where it is 3.13 and 1.77, so it has no Abbe number.", "Sunlight (AM1.5G) offers 40.8 mA/cm² above the band gap of 1.18 eV, of which a film 500 nm thick on a mirror, with no reflection at its front, absorbs 27.9 by direct transitions. With only the radiative loss of a perfect absorber with that gap, a film's efficiency would be 22.5%. That is as uncertain as the absorption near the edge.", "The shift exceeds the gap that it corrects, so the strength of the absorption near the edge is uncertain. Where that absorption is strong, the index is uncertain too, even at long wavelengths. In a magnet one shift for all transitions is crude, and those within an ion's own shell, which colour many such crystals, are missing. With Pu, spin–orbit coupling could lower the edge by anything from almost nothing to about 1.2 eV, and no value from this spectrum is corrected for that. If p, d or f levels of Pu form a band edge, spin–orbit coupling mixes them, which can brighten a weak or forbidden transition, though not one that parity forbids, and can shrink the spread between polarisations. r²SCAN misplaces the f levels of Pu, so the transitions from or to them are unreliable.", "The remaining notes are on the crystal's structure and ground state.", "The ground state's moments on plutonium are the spins alone, without the orbital moments that spin–orbit coupling brings. The real moments on plutonium, and their order, may be quite different, or they may vanish.", "The magnetic order is undecided, since the lowest states are too close to rank with confidence."]}, "run_times": {"this_property": ["HSE06 single point with band energies, 2 runs (12 atoms, 24 k-points, bands at 4 k-points, spin-polarised): 4.1 to 15 min each on 16 vCPUs (Intel Xeon).", "PBEsol+U single point, 3 runs (12 atoms, 12 k-points, spin-polarised): 14 s to 1.8 min each on 4 vCPUs (Intel Xeon), summing to 2.5 min.", "PBEsol+U search for the lowest filling of the orbitals (12 atoms, 12 k-points, spin-polarised, light settings): 3.0 min on 4 vCPUs (Intel Xeon).", "r²SCAN single point with independent-particle optics, 2 runs (12 atoms, 180 k-points, spin-polarised): 79 s (1 k-point for the optics, 40 empty bands) and 6.5 min (74 empty bands, k·p interpolation between the k-points) on 16 vCPUs (Intel Xeon).", "Together these used 7.5 vCPU-hours."]}}